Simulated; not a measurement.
{"step": "MoCp(CO)2(NO)* → Mo(cyclo[CCHCHCHCH])(CO)2(NO)* + H*", "covered_by": "NH*, 16 in the cell, or 9.1 a nm²", "abbreviations": {"Cp": "cyclopentadienyl, C5H5"}, "face": "Mo(110)", "about": "Part of a network of reactions for the thermal atomic layer deposition of Mo on itself. The slab was cut from the crystal at rev-vdW-DF2's lattice (a = 3.149 Å), and is 6.7 Å thick, with its lowest 50% of atoms held. In rev-vdW-DF2's tests of this slab with Cl, CO and an adatom, a finer k-mesh than the energies' moved an energy of adsorption by up to 0.03 eV (1.5%), a wider cell (where the site was the same) by 0.02 eV (0.8%), and more held layers by 0.02 eV (0.9%), where the percentages are of those energies' mean size. ", "method": "Plane-wave PAW DFT in our DFT code. rev-vdW-DF2 made the structures and vibrations, from starts that learned potentials proposed, and r²SCAN+rVV10, optB88-vdW and RPBE are single points on those structures. optB88-vdW is close kin to rev-vdW-DF2, so their agreement shows little. RPBE has no dispersion, so it binds large fragments too weakly, to the slab and to each other. A star marks what is adsorbed. Energies are electronic, with no zero-point energy unless they say so. PET-MAD ran with D3 dispersion. The slab is Mo100, with its lowest 50 atoms held, in a cell of 1.75 nm² by 25 Å, with a dipole correction. Its k-mesh is 2×2 shifted for structures and 3×3 for energies, which are extrapolated from a Gaussian smearing of 0.2 eV. Each energy had a search for lower electronic states. rev-vdW-DF2's also tested for a magnet, and the other methods have spin only where it found one. In a bond or a structure the slab's atoms are marked (s) and the layer's (l), and z is from the slab's highest atom under the layer alone. Atoms count as bonded within 1.22 times the sum of their covalent radii plus 0.1 Å, and hollows of different stacking aren't told apart. Wavenumbers are with the slab held still, so by the reduced mass the stretch of a bond to one of its atoms is too low, by up to about half where that atom is much the lighter. The layer is held still too, so the stretch of a heavy atom's bond to one of its light atoms can be several times too low. The layer's copies are spectators, and whatever the equation names is added to them. Every structure has that same count, which stay whole on the slab but are arranged anew, and its energy is taken against the layer alone, as its own search arranged it, which needn't be the lowest way. What is added can squeeze the spectators into the rest of a small cell, which can cost more than on a wide face at this coverage. Only a metal atom that is added, bare or in a complex, may bond to spectators, and not if one of its ligands is their like. Any other bond to one counts as another species, and so as another step. Whether such a layer would form, or last at a process's temperature, isn't tested here. Each reactant and product is at its lowest found, in a cell of its own with the whole layer. But MoCp(CO)2(NO)* was sought by landing the free molecule, so a lower form may lie behind a barrier. A path may pass through such a form, and the values still count from the given one.", "the_layer_alone_in_rev-vdW-DF2": {"copies_by_their_bonds": {"N to 3 Mo": 11, "N to 4 Mo": 5}}, "search": "The learned potential PET-MAD began 18 scans and 40 guesses with the bonds half made, tried tops in 64 further arrangements of the spectators, and refined the lowest. DFT tried 3 of its lowest paths, and a lower one may exist. Moves between sites, of the spectators too, are taken to be faster than the step.", "known_errors": ["Against 15 barriers of small molecules on Ru, Rh, Ir and NiAl, derived from measurements (three are those of functionals that match molecular beams, one of them RPBE), the mean absolute error was 0.41 eV (46% of the mean size) in rev-vdW-DF2, 0.50 (55%) in r²SCAN+rVV10, 0.35 (39%) in optB88-vdW and 0.16 (18%) in RPBE. On average rev-vdW-DF2 put the 7 from the gas 0.56 eV (77%) too low, the 5 splittings on the surface 0.29 eV (31%) too low and the 3 recombinations 0.28 eV (22%) too high. In rev-vdW-DF2, 29 differences between them of over 0.2 eV (0.87 on average) were 58% off, and 86% had the right sign. So rev-vdW-DF2 missed our pass mark (0.2 eV and 25%, with differences under 50% off and 85% right in sign). RPBE met it. Trends between faces are barely tested. No measured case had a halogen, a precursor or a large ligand, or was on Mo or a silicide.", "In all 26 whole reactions that were checked against tabulated enthalpies (of metal halides, carbonyls and RuO₄), all four methods put the way from the gaseous precursor to the film too far uphill, by a mean 1.6 to 1.9 eV a molecule (47% to 57% of the mean size). Their spread doesn't show this error, and how it's shared among the steps is unknown.", "That check is of clean faces. Among spectators only two values were checked, water's binding among O on Ru and CO's barrier to burning among O on Rh (with 0.44 of a layer, against the measured 0.5), and the mean absolute error was 0.18 eV (20% of the mean size) in rev-vdW-DF2, 0.33 (37%) in r²SCAN+rVV10, 0.18 (21%) in optB88-vdW and 0.27 (30%) in RPBE. These are too few for a pass.", "A lower arrangement may exist. A fragment that is no step's reactant has seldom had such a start.", "Of 161 random states and tops on covered faces, a search twice as long from another seed found one lower by over 0.1 eV for 29 (18%), by 1.12 eV at most, and only a higher one for 25. It found one for 1 of the 2 that had none.", "In 14 random cases with no spin in the narrower cells, VASP's r²SCAN+rVV10 gave the saddles' heights over their two ends within 0.008 eV of this program's on average (1.0% of their mean size), and 0.04 eV at worst."], "outcome": "The top is a saddle that was converged on DFT's forces, with a negative curvature along its mode. DFT relaxations from its two sides gave the structures before and after it. Those could stop at 0.05 eV/Å, so either may be a shelf and no true minimum.", "top_above_the_reactants_eV": {"covered": {"rev-vdW-DF2": 2.11, "r²SCAN+rVV10": 2.29, "optB88-vdW": 2.2, "RPBE": 2.39, "range": "0.28 eV, 12% of their mean size (0.18 eV without RPBE)"}, "clean": {"rev-vdW-DF2": 2.0, "r²SCAN+rVV10": 2.06, "optB88-vdW": 2.04, "RPBE": 2.31}}, "top_above_the_free_molecule_eV": {"covered": {"rev-vdW-DF2": -3.07, "r²SCAN+rVV10": -3.64, "optB88-vdW": -2.8, "RPBE": 0.22, "range": "3.86 eV, 159% of their mean size (0.84 eV without RPBE)", "signs": "differ, but only by RPBE's"}, "clean": {"rev-vdW-DF2": -4.14, "r²SCAN+rVV10": -4.71, "optB88-vdW": -3.92, "RPBE": -1.19}}, "rise_of_the_top_from_the_clean_face_eV": {"optB88-vdW": 1.12, "RPBE": 1.41, "signs": "agree"}, "entrance": "PET-MAD pressed the molecule through the layer onto the slab and lifted it off in several ways, and DFT relaxed only the highest point of the lowest one or two, with the height of its centre held and springs that keep its bonds from stretching far, which can raise it. A point whose layer then moved by over 0.8 Å is passed over, so the easiest way in may be lower. It lay 2.1 Å from the slab, and at -0.57 eV against the free molecule in rev-vdW-DF2. So no clear barrier over the gas was seen, but the potential may hide one further in.", "rates": {"about": "By transition-state theory, at kT/h over the highest in free energy of the top and the two sides, with no tunnelling, diffusion or count of equivalent paths. Where two fragments meet, a constant is per site, and is to be multiplied by both coverages. The adsorbate's atoms vibrate harmonically on a rigid slab, with imaginary modes and those under 50 cm⁻¹ raised to that, which understates the entropy of what is loosely bound. They leave out the layer's own vibrations and the entropy of its arrangements. The products apart have no energy here, so no rise to them is counted.", "°C": [200, 300, 400], "forward": {"rev-vdW-DF2_zero_point_change_to_the_top_eV": -0.16, "rev-vdW-DF2_prefactor_over_the_top_at_300_°C_per_s": "1.3e+13", "log10_rate_constant_per_s": {"rev-vdW-DF2": [-7.7, -4.0, -1.4], "r²SCAN+rVV10": [-9.6, -5.6, -2.7], "optB88-vdW": [-8.7, -4.8, -2.1], "RPBE": [-10.6, -6.4, -3.4], "range": [2.9, 2.4, 2.0], "range_without_RPBE": [1.9, 1.6, 1.3]}}, "from_the_gas": {"about": "Of an ideal gas that is trapped at every collision, and then either leaves or takes this step, on 15 sites a nm². It assumes a free way to where the path begins, which may be a ready hole in the layer, so the real chance may be orders of magnitude lower.", "collisions_per_site_and_s_at_10_Pa": [5100.0, 4700.0, 4300.0], "log10_chance_per_collision_if_the_way_in_is_free": {"rev-vdW-DF2": [0.0, 0.0, 0.0], "r²SCAN+rVV10": [0.0, 0.0, 0.0], "optB88-vdW": [0.0, 0.0, 0.0], "RPBE": [-8.8, -8.6, -8.5], "range": [8.8, 8.6, 8.5], "range_without_RPBE": [0.0, 0.0, 0.0]}}}, "in_rev-vdW-DF2": {"apart": {"MoCp(CO)2(NO)*": "Mo to 3 Mo; C to 3 Mo (×2); O to 1 Mo; O to 2 Mo (×2); N to 2 Mo"}, "along_the_path": {"before": {"eV_against_the_top_on_the_structures_mesh": -0.31, "parting_C2–H3_Å": 1.09, "bonded": "Mo to 4 Mo; C to 3 Mo; O to 2 Mo; N to 3 Mo; O to 1 Mo"}, "top": {"eV_against_the_top_on_the_structures_mesh": 0.0, "parting_C2–H3_Å": 1.43, "bonded": "Mo to 4 Mo; C to 1 Mo; H to 1 Mo; C to 3 Mo; O to 2 Mo; N to 3 Mo; O to 1 Mo"}, "after": {"eV_against_the_top_on_the_structures_mesh": -0.46, "parting_C2–H3_Å": 2.27, "bonded": "Mo to 4 Mo; C to 1 Mo; H to 3 Mo; C to 3 Mo; O to 2 Mo; N to 3 Mo; O to 1 Mo"}}, "at_the_top": {"bonds_to_the_slab_Å": {"Mo1–Mo(s)": [2.75, 3.08, 3.15, 3.41], "C2–Mo(s)": [2.25], "H3–Mo(s)": [1.95], "C12–Mo(s)": [2.1, 2.33, 2.37], "O13–Mo(s)": [2.11, 2.38], "N16–Mo(s)": [2.08, 2.13, 2.5], "O17–Mo(s)": [2.07]}, "own_bonds_Å": {"Mo1–C2": 2.27, "Mo1–C4": 2.33, "C2–C4": 1.46, "Mo1–C6": 2.35, "C4–C6": 1.41, "Mo1–C8": 2.37, "C6–C8": 1.45, "Mo1–C10": 2.37, "C2–C10": 1.44, "C8–C10": 1.41, "Mo1–C12": 2.05, "C12–O13": 1.34, "Mo1–C14": 1.99, "C14–O15": 1.16, "Mo1–N16": 2.03, "N16–O17": 1.38}, "bader_charge_e": -2.41, "bader_charges_e": {"Mo1": 1.3, "C2": -0.38, "C4": -0.14, "C6": -0.14, "C8": -0.14, "C10": -0.12, "C12": -0.17, "O13": -1.08, "C14": 0.82, "O15": -1.13, "N16": -0.69, "O17": -0.67}, "work_function_eV": {"the_layer_alone": 3.08, "with_it": 3.33}, "wavenumbers_cm-1": "961i 59 68 84 105 125 152 169 217 239 283 313 320 346 369 406 414 429 443 456 481 492 515 567 588 622 637 759 779 792 822 825 850 872 919 974 1024 1038 1086 1111 1162 1221 1262 1337 1366 1394 1916 3121 3126 3136 3143", "to_the_nearest_spectators_Å": ["H11–H(l) 2.36", "H5–N(l) 2.52", "C12–N(l) 2.54"], "structure_Å": "Mo1 0.00 0.00 2.29; C2 -1.52 -1.68 2.17; H3 -2.46 -2.30 1.28; C4 -0.39 -2.20 2.93; H5 0.28 -2.98 2.58; C6 -0.25 -1.46 4.13; H7 0.51 -1.59 4.90; C8 -1.34 -0.50 4.18; H9 -1.52 0.20 4.98; C10 -2.14 -0.70 3.03; H11 -3.01 -0.11 2.75; C12 1.84 -0.07 1.39; O13 3.13 0.06 1.71; C14 1.13 1.14 3.47; O15 1.84 1.74 4.16; N16 -0.84 1.63 1.42; O17 -0.87 2.91 1.94; Mo(s) -1.29 -1.51 -0.06; Mo(s) -2.20 1.12 -0.06; Mo(s) 1.40 -1.45 -0.12; Mo(s) 0.52 1.15 -0.15; Mo(s) 3.14 1.21 -0.07; Mo(s) 4.22 -1.32 0.10; Mo(s) -0.73 3.71 0.03; H(l) -5.23 -0.67 2.16; N(l) 1.04 -4.93 1.17; N(l) 2.75 -2.43 1.13"}}, "doubts": ["Some of these results are doubtful; see the notes after them."], "notes_on_the_results": {"doubts": ["In rev-vdW-DF2 2 of 4 starts of MoCp(CO)2(NO)* on the clean face didn't stay as they were. The lowest of those became MoCpN(CO)2* + O*, 3.82 eV below the given state, which may be short-lived.", "On PET-MAD 39 of 112 starts of MoCp(CO)2(NO)* on the clean face broke up, so it may split as it lands. Its state is only the lowest that stayed whole."]}, "run_times": ["a search for a fragment's layers with the learned potential PET-MAD (158 atoms): 1,638 s on 16 vCPUs (AMD EPYC).", "anneals by molecular dynamics, and relaxations with a learned potential, and not DFT (132 atoms): 91 s on one shared H100.", "relaxations with a learned potential, and not DFT (132 atoms): 2 s on one shared H100.", "rev-vdW-DF2 relaxation of a slab in our DFT code, 5 runs (132 atoms): 108 to 181 s each on 16 vCPUs (AMD EPYC).", "rev-vdW-DF2 single point on a slab in our DFT code, with a search for lower electronic states, 3 runs (132 atoms): 90 to 723 s each on 16 vCPUs (AMD EPYC).", "a search for a fragment's poses with the learned potential PET-MAD (117 atoms): 1,291 s on 16 vCPUs (AMD EPYC).", "a search for a step's saddles with the learned potential PET-MAD, 2 runs (117 to 149 atoms): 2,577 to 4,644 s each on 16 vCPUs (AMD EPYC, Intel Xeon).", "a search for a fragment's poses among spectators with the learned potential PET-MAD (149 atoms): 2,332 s on 16 vCPUs (AMD EPYC).", "rev-vdW-DF2 search for a saddle and its ends in our DFT code, with the learned potential PET-MAD choosing the steps (149 atoms): 1,905 s on 16 vCPUs (AMD EPYC).", "r²SCAN+rVV10 single point on a slab in our DFT code, with a search for lower electronic states, 2 runs (132 to 149 atoms): 503 to 601 s each on 16 vCPUs (AMD EPYC, Intel Xeon).", "optB88-vdW single point on a slab in our DFT code, with a search for lower electronic states, 2 runs (132 to 149 atoms): 181 to 199 s each on 16 vCPUs (AMD EPYC, Intel Xeon).", "RPBE single point on a slab in our DFT code, with a search for lower electronic states, 2 runs (132 to 149 atoms): 142 to 265 s each on 16 vCPUs (AMD EPYC, Intel Xeon).", "a run of our DFT code that needed more memory (149 atoms): 399 s on 16 vCPUs (AMD EPYC).", "rev-vdW-DF2 single point on a slab in our DFT code, with a search for lower electronic states (149 atoms): 289 s on 32 vCPUs (AMD EPYC).", "rev-vdW-DF2 force constants of an adsorbate by finite differences in our DFT code, 3 runs (149 atoms): 1,447 to 3,229 s each on 16 vCPUs (AMD EPYC, Intel Xeon)."]}